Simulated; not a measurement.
{"formula": "WMoS4", "space_group": "Cmm2", "property": "point defect", "of": {"defect": "S vacancy", "site": ["S", "4e", 0, 0.1233, 0.3318]}, "method": {"name": "DD-RSH-CAM supercell at one k-point, with the atoms held where r²SCAN+rVV10 left them after a search in PBEsol, and corrected for its size", "program": "VASP 6.6.1, with our DFT code for the band gap and the permittivities, and pydefect 0.10.1 for the correction", "known_error": "Seven anion vacancies' levels were 0.2 eV from measured ones on average."}, "notes": ["Charges from +2 to −4 were calculated, in a supercell of 48 atoms whose images lie 9.6 Å apart. There, at one mean-value k-point, away from Γ, VASP relaxed 15 defect structures with PBEsol, and then, with r²SCAN+rVV10, the best at each charge that the defect held. A relaxation stops, often at its first step in the second functional, once it is predicted to gain under 4 meV more in the first or 8 meV in the second, and that gain is counted. One that runs out of steps may have up to 50 meV left. The size correction (after Kumagai and Oba) uses a static permittivity of 5.3 to 14.0 by axis. Of two sites it is on the one that is lowest at a charge of +2, by 0.06 eV in PBEsol. Its other charges were started only there, and on another site its levels may differ."], "caution": "The crystal's structure or ground state is in some doubt; see the notes after the results.", "values": {"host_band_gap_eV": 1.57, "stable_charges": [0, -1], "transition_levels": [{"charges": "0/-1", "above_valence_band_eV": 0.82, "below_conduction_band_eV": 0.75}]}, "structure": {"cell": {"a": 3.179, "b": 12.644, "c": 5.488}, "sites": [["W", "2a", 0, 0, 0], ["Mo", "2b", 0, 0.5, 0.4978], ["S", "4e", 0, 0.1233, 0.3318], ["S", "4e", 0, 0.3769, 0.833]], "relaxed_in": "r²SCAN+rVV10", "starting_structure": "a calculated one from the Open Quantum Materials Database"}, "ground_state": {"method": "r²SCAN+rVV10", "program": "our DFT code", "energy_above_hull_meV_per_atom": 3, "magnetic_order": "none"}, "notes_on_the_results": {"notes": ["VASP then ran DD-RSH-CAM on three of the defect's structures and on the perfect cell, with the atoms held. Those are the states that were stable in r²SCAN or might become so, and the hybrid hasn't tested any other charge. The valence-band top is the perfect cell's highest level, moved by r²SCAN's step from its k-point to the true top, and the gap of 1.6 eV is DD-RSH-CAM's by our DFT code. These values leave out spin–orbit coupling, which narrows the ground state's gap by 0.05 eV. DD-RSH-CAM's share of exact exchange falls from 100% at short range to 9% at long range, which is the inverse of the crystal's electronic permittivity, and is half way between at 0.3 Å. Where a band edge is made of d levels whose shell isn't full, DD-RSH-CAM's gap can be far too wide: by 1 to 3 eV in the monoxides from MnO to NiO (Liu et al., 2020, J. Phys.: Condens. Matter 32, 015502). In our tests it is 0.7 eV too wide in TiO₂, whose shell is empty, and in LiCoO₂, whose cobalt has no moment, it is 6.5 eV where HSE06 gives 4.2.", "As the Fermi level rises through the gap, the defect's charge goes from 0 to −1. (0/−1) lies 0.82 eV above the valence-band top and 0.75 eV below the conduction-band bottom. No positive state was found to be stable in the gap.", "Counting from the valence-band top, the study from r²SCAN+rVV10's energies, in HSE06's gap of 1.5 eV, has (0/−1) at 0.90 eV. That puts (0/−1) 0.63 eV below HSE06's conduction-band bottom.", "At a charge of 0, its nearest W (at first 2.40 Å away) moves by under 0.05 Å on average, and its 2 nearest Mo (at first 2.41 Å away) move by under 0.05 Å on average. At a charge of −1, with one unpaired electron and 67% of the atoms' spin on two Mo, its nearest W (at first 2.40 Å away) moves by under 0.05 Å on average, and its 2 nearest Mo (at first 2.41 Å away) move about 0.05 Å outwards.", "The remaining notes are on the crystal's structure and ground state.", "At its size, the gap in r²SCAN+rVV10 is typically 20 to 40% too narrow, by our tests, and can be under half the real one."]}, "run_times": {"this_property": ["Our DFT code, r²SCAN DFPT permittivity and Born charges with their ground state (6 atoms, 160 k-points, further k-points of its own for the field's response): 11 s on 16 vCPUs (AMD EPYC).", "Our DFT code, RPA@r²SCAN dielectric matrix at one q-point with its ground state (6 atoms, 6 k-points, 990 empty bands, 150 eV screening cutoff): 27 s on 16 vCPUs (AMD EPYC).", "Our DFT code, DD-RSH-CAM single point (6 atoms, 162 k-points): 44 s on 16 vCPUs (AMD EPYC).", "Our DFT code, DD-RSH-CAM's screened stand-in single point with band energies (6 atoms, 162 k-points, bands at 3 k-points): 84 s on 16 vCPUs (AMD EPYC).", "Our DFT code, r²SCAN single point, 2 runs (6 atoms): 5 s (120 k-points) and 9 s (360 k-points) on 4 vCPUs (AMD EPYC).", "Our DFT code, r²SCAN single point with band energies, 4 runs (6 atoms): from 6 s (120 k-points, bands at 35 k-points) to 8 s (162 k-points, bands at 4 k-points) on 4 vCPUs (AMD EPYC), summing to 30 s.", "Our DFT code, HSE06 single point with band energies (6 atoms, 162 k-points, bands at 3 k-points): 60 s on 16 vCPUs (AMD EPYC).", "Our DFT code, r²SCAN DFPT Γ-point phonons, permittivity and Born charges with their ground state (6 atoms, 160 k-points, further k-points of its own for the field's response): 25 s on 16 vCPUs (AMD EPYC).", "pydefect, finite-size charge corrections, 19 runs: 2 to 3 s each on 4 vCPUs, summing to 52 s.", "Its runs, timed or not, include those on the perfect crystal, and the semilocal search for the defect's structures."]}}